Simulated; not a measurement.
{"formula": "PtIr2(NH3)10Cl10", "space_group": "C2/m", "property": "orbital make-up of the electronic states", "method": {"name": "r²SCAN+rVV10, with Löwdin's projections of the states", "program": "our DFT code", "known_error": "In our tests on 61 crystals, our DFT code and VASP agreed within 0.05 eV on a centre and 1 point on a share nine times in ten, but another choice of orbitals often changes a share by 10 to 60% of itself, and typically moves a centre by 0.1 eV, or by 0.3 for an early metal's d and 0.7 for a metal's p."}, "notes": ["Our DFT code projects the states on free atoms' orbitals, made orthogonal by Löwdin's method, and our own script averages over energy, so counts and shares are approximate.", "A shell's centre is the mean energy of the middle 80% of its filled states, over all its element's atoms, and its marks are the means around their 10% and 90% points. Its count includes its share of the bonds, so a formally empty shell has one too.", "What a shell has below the lowest energy that is counted, as in the 2s bands of N, O and F, is left out, so its count can be short.", "Energies are from the valence-band top, and states are counted down to −12 eV. A shell may have gaps between its marks, so its centre is a mean and needn't be a level. Weight in a distant band can pull a mark far out, and the centre too.", "The shares of the highest filled and the lowest empty state are means over any states that are degenerate with them. Those within 0.3 eV can differ, since a flatter band nearby can outweigh that state.", "The rest of the states lies in shells that aren't named, such as most elements' outer s, or in no orbital, as between the atoms. Most metals' empty p shells aren't projected on, so their neighbours' counts and shares take in part of that weight.", "These states are calculated without spin–orbit coupling, which would split Ir 5d and Pt 5d.", "The remaining notes are on the crystal's structure and ground state.", "With spin–orbit coupling a gap in r²SCAN+rVV10 is usually too narrow, so it needn't be nearer the real one than the gap without."], "caution": "The crystal's structure or ground state is in some doubt; see the notes after the results.", "structure": {"cell": {"a": 11.046, "b": 7.831, "c": 13.309, "beta": 99.86}, "sites": [["Pt", "2a", 0, 0, 0], ["Ir", "4i", 0.3296, 0, 0.6991], ["N", "4i", 0.5039, 0, 0.7867], ["N", "8j", 0.1138, 0.3114, 0.3942], ["N", "8j", 0.2329, 0.315, 0.2093], ["H", "4i", 0.4304, 0, 0.2596], ["H", "8j", 0.0196, 0.3967, 0.834], ["H", "8j", 0.0232, 0.2777, 0.378], ["H", "8j", 0.1293, 0.35, 0.4689], ["H", "8j", 0.1802, 0.2977, 0.1391], ["H", "8j", 0.1631, 0.201, 0.3927], ["H", "8j", 0.1817, 0.1515, 0.8038], ["H", "8j", 0.2582, 0.3015, 0.7556], ["Cl", "4g", 0, 0.2958, 0], ["Cl", "4i", 0.0084, 0, 0.1774], ["Cl", "4i", 0.1308, 0, 0.5987], ["Cl", "4i", 0.2146, 0, 0.0232], ["Cl", "4i", 0.3182, 0, 0.3773]], "relaxed_in": "r²SCAN+rVV10", "starting_structure": "a measured one from the Crystallography Open Database"}, "values": {"filled_shells": {"Pt 5d": {"electrons_per_atom": 8.0, "centre_eV": -4.54, "lower_mark_eV": -6.1, "upper_mark_eV": -1.5}, "Ir 5d": {"electrons_per_atom": 7.4, "centre_eV": -1.55, "lower_mark_eV": -6.1, "upper_mark_eV": -0.1}, "N 2p": {"electrons_per_atom": 4.2, "centre_eV": -6.68, "lower_mark_eV": -8.3, "upper_mark_eV": -3.5}, "H 1s": {"electrons_per_atom": 0.5, "centre_eV": -7.57, "lower_mark_eV": -8.4, "upper_mark_eV": -4.8}, "Cl 3p": {"electrons_per_atom": 5.5, "centre_eV": -2.6, "lower_mark_eV": -5.2, "upper_mark_eV": -1.5}}, "shares_within_0.3_eV_of_the_valence_band_top_percent": {"Ir 5d": 70, "Cl 3p": 24, "H 1s": 3, "N 2p": 1, "the rest": 1}, "shares_within_0.3_eV_of_the_conduction_band_bottom_percent": {"Cl 3p": 52, "Pt 5d": 41, "the rest": 7}, "shares_of_the_highest_filled_state_percent": {"Ir 5d": 68, "Cl 3p": 27, "H 1s": 2, "N 2p": 2, "the rest": 1}, "shares_of_the_lowest_empty_state_percent": {"Cl 3p": 49, "Pt 5d": 43, "the rest": 8}}, "ground_state": {"method": "r²SCAN+rVV10", "program": "our DFT code", "energy_above_hull_meV_per_atom": 24, "magnetic_order": "none"}, "notes_on_the_results": {"notes": ["The remaining notes are on the crystal's structure and ground state.", "In our tests on crystals of molecules, so narrow a gap in r²SCAN+rVV10 was typically 25 to 40% narrower than HSE06's."]}, "run_times": {"this_property": ["Our DFT code, r²SCAN+rVV10 single point with density of states (53 atoms, 75 k-points, 405-point k-mesh for the density of states): 67 s on 16 vCPUs (AMD EPYC)."]}}